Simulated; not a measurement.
{"material": "Bi₂Te₃ on MoS₂", "family": "stacked monolayers of unlike semiconductors", "design": {"first": "MoS2", "second": "Bi2Te3"}, "what": "The band offsets of one monolayer on another. The barrier for an electron is the second sheet's conduction edge less the first's, and for a hole the first's valence edge less the second's. Where a sheet's two faces are of different elements, the one named last faces the other sheet. A polar sheet's free structure may be given either way up. No sheet's stability was tested. Structures are Cartesian, in Å.", "method": "The programs are VASP 6.6.1 (our patched build r9) and our DFT code, both without spin polarisation. Each free sheet is relaxed in r²SCAN+rVV10 in VASP, within its structure type, after a rough relaxation in PBEsol. Its band edges against the vacuum are from HSE06 in VASP, plus a shift by spin–orbit coupling. Its r²SCAN edges, which are given for comparison, are also VASP's, without the coupling. For MoS₂, the spin–orbit shift is from r²SCAN in VASP. For Bi₂Te₃, the spin–orbit shift is the difference between HSE06's bands with and without the coupling, in our DFT code. That sheet's bands are then interpolated onto a finer k-mesh, with the help of r²SCAN's bands with the coupling, also from our DFT code. A slightly strained common cell gives the spacing, the binding and the dipole that joining makes, which is added to the offsets. The stack is relaxed in r²SCAN+rVV10 in VASP, with no dipole correction. Its binding and dipole are from single points in r²SCAN+rVV10 in our DFT code, with a dipole correction and without spin–orbit coupling. The common cell stands for a twisted or incommensurate stack, on which the spacing and binding depend. The sheets' mixing of states and screening of each other are left out, as are excitons, and an alloy is one ordered cell. The check against measurements used only VASP, with spin–orbit shifts from r²SCAN, so the steps in our DFT code are untested against measurement.", "check_against_measurements": {"summary": "No barrier for electrons was scored against a measurement in this family. Five between dichalcogenides of Mo, W or Pt were missed by 0.07 eV on average (Baranowski 2017, Li 2021, Catanzaro 2023, Zhao 2024, Zhang 2025). The one that was found for another sheet, from MoS₂ into BN, is converted from two measurements for holes that disagree (Xing 2020, Huberich 2026), and the calculation is 1.3 eV under their mean. The barrier for holes failed its check, mostly through doubtful measurements that it missed by up to 2.8 eV, as from WSe₂ into SnS₂ (Zribi 2019). It was 0.4 to 0.5 eV too small into BN from three dichalcogenides (Ulstrup 2019, Sushko 2020, Magorrian 2022), and 0.4 too large from MoSe₂ into PbI₂ (Xiao 2020). From WS₂ into GaS it is 0.97 eV, against 0.58 for stoichiometric GaS and 0.92 for a sulphur-poor film (Lu 2021). The least change below is a guess from those misses. No binding energy was checked.", "properties": {"barrier for electrons": {"bar": "unchecked", "least_change_taken_as_resolved": "0.6 eV"}}, "failed": {"barrier for holes": "an error in a change of 1.12 eV, against a bar of 0.35 and 1.07 for predicting no change, mostly through three doubtful measurements among nine"}}, "first": {"name": "MoS2", "formula": "MoS2", "structure_type": "trigonal prisms, like MoS₂", "edges_against_the_facing_vacuum_eV": {"r2SCAN": {"valence": -6.111, "conduction": -4.344}, "HSE06": {"valence": -6.361, "conduction": -4.207}, "HSE06_with_spin_orbit_shift": {"valence": -6.286, "conduction": -4.212}}, "edges_in_this_cell's_zone": ["K", "K"], "gap_eV": 2.074, "least_direct_gap_eV": 2.074, "vacuum_rise_from_far_to_facing_side_eV": 0.0, "before_relaxing": {"symbols": ["S", "Mo", "S"], "cell": [[3.1571, 0.0, 0.0], [-1.57855, 2.734129, 0.0], [0.0, 0.0, 17.153204]], "positions": [[-0.0, 1.822753, 7.0], [0.0, 0.0, 8.576602], [-0.0, 1.822753, 10.153204]]}, "relaxed": {"symbols": ["S", "Mo", "S"], "cell": [[3.174149, 0.0, 0.0], [-1.587075, 2.748894, 0.0], [0.0, 0.0, 17.111484]], "positions": [[-0.0, 1.832596, 7.0], [-0.0, 0.0, 8.555742], [-0.0, 1.832596, 10.111484]]}}, "second": {"name": "Bi2Te3", "formula": "Bi2Te3", "structure_type": "five planes, like Bi₂Te₃", "edges_against_the_facing_vacuum_eV": {"r2SCAN": {"valence": -5.629, "conduction": -4.309}, "HSE06": {"valence": -5.79, "conduction": -4.307}, "HSE06_with_spin_orbit_shift": {"valence": -5.586, "conduction": -5.146}}, "edges_in_this_cell's_zone": ["0.28 Å⁻¹ from Γ", "Γ"], "gap_eV": 0.439, "least_direct_gap_eV": 0.609, "vacuum_rise_from_far_to_facing_side_eV": -0.0, "before_relaxing": {"symbols": ["Te", "Bi", "Te", "Bi", "Te"], "cell": [[4.5, 0.0, 0.0], [-2.25, 3.897114, 0.0], [0.0, 0.0, 20.0]], "positions": [[0.0, 0.0, 7.0], [0.0, 2.598076, 8.5], [2.25, 1.299038, 10.0], [0.0, 0.0, 11.5], [0.0, 2.598076, 13.0]]}, "relaxed": {"symbols": ["Te", "Bi", "Te", "Bi", "Te"], "cell": [[4.37051, 0.0, 0.0], [-2.185255, 3.784972, 0.0], [0.0, 0.0, 21.554565]], "positions": [[0.0, 0.0, 7.0], [-0.0, 2.523315, 8.7212], [2.185255, 1.261657, 10.777283], [-0.0, 0.0, 12.833365], [0.0, 2.523315, 14.554565]]}}, "alignment": "type I, with both carriers lowest in Bi₂Te₃", "barriers_from_first_into_second_eV": {"electron": -1.024, "hole": -0.61}, "stack": {"principal_strains": [[0.0052, 0.0052], [-0.0051, -0.0051]], "spacing_A": 3.49, "rigid_binding_meV_per_A2": 15.03, "rise_of_second_sheet_by_the_dipole_eV": -0.09, "before_relaxing": {"symbols": ["S", "Mo", "S", "S", "Mo", "S", "S", "Mo", "S", "S", "Mo", "S", "S", "Mo", "S", "S", "Mo", "S", "S", "Mo", "S", "S", "Mo", "S", "S", "Mo", "S", "S", "Mo", "S", "S", "Mo", "S", "S", "Mo", "S", "S", "Mo", "S", "Te", "Bi", "Te", "Bi", "Te", "Te", "Bi", "Te", "Bi", "Te", "Te", "Bi", "Te", "Bi", "Te", "Te", "Bi", "Te", "Bi", "Te", "Te", "Bi", "Te", "Bi", "Te", "Te", "Bi", "Te", "Bi", "Te", "Te", "Bi", "Te", "Bi", "Te"], "cell": [[11.504073, 0.0, 0.0], [-5.752037, 9.962819, 0.0], [0.0, 0.0, 28.158049]], "positions": [[-1.327394, 7.919164, 7.0], [-2.654787, 9.196449, 8.555742], [-1.327394, 7.919164, 10.111484], [1.769856, 7.152793, 7.0], [0.442464, 8.430078, 8.555742], [1.769856, 7.152793, 10.111484], [4.867107, 6.386422, 7.0], [3.539714, 7.663707, 8.555742], [4.867107, 6.386422, 10.111484], [7.964357, 5.620052, 7.0], [6.636964, 6.897336, 8.555742], [7.964357, 5.620052, 10.111484], [-0.442465, 4.853681, 7.0], [-1.769858, 6.130966, 8.555742], [-0.442465, 4.853681, 10.111484], [2.654785, 4.08731, 7.0], [1.327393, 5.364595, 8.555742], [2.654785, 4.08731, 10.111484], [5.752036, 3.320939, 7.0], [4.424643, 4.598224, 8.555742], [5.752036, 3.320939, 10.111484], [8.849286, 2.554569, 7.0], [7.521893, 3.831854, 8.555742], [8.849286, 2.554569, 10.111484], [0.442464, 1.788198, 7.0], [-0.884929, 3.065483, 8.555742], [0.442464, 1.788198, 10.111484], [3.539714, 1.021827, 7.0], [2.212321, 2.299112, 8.555742], [3.539714, 1.021827, 10.111484], [6.636965, 0.255457, 7.0], [5.309572, 1.532741, 8.555742], [6.636965, 0.255457, 10.111484], [3.982178, 9.451905, 7.0], [8.406822, 0.766371, 8.555742], [3.982178, 9.451905, 10.111484], [-4.424644, 8.685534, 7.0], [0.0, 0.0, 8.555742], [-4.424644, 8.685534, 10.111484], [7.705475, 1.59326, 21.158049], [5.240316, 1.11884, 19.436849], [6.062036, 3.49094, 17.380766], [7.705475, 1.59326, 15.324684], [5.240316, 1.11884, 13.603484], [6.883755, 5.86304, 21.158049], [4.418597, 5.38862, 19.436849], [5.240317, 7.760719, 17.380766], [6.883755, 5.86304, 15.324684], [4.418597, 5.38862, 13.603484], [3.596878, 3.01652, 21.158049], [1.131719, 2.5421, 19.436849], [1.953439, 4.9142, 17.380766], [3.596878, 3.01652, 15.324684], [1.131719, 2.5421, 13.603484], [0.31, 0.17, 21.158049], [3.596877, 9.658399, 19.436849], [10.170634, 2.06768, 17.380766], [0.31, 0.17, 15.324684], [3.596877, 9.658399, 13.603484], [2.775158, 7.286299, 21.158049], [0.309999, 6.811879, 19.436849], [1.131719, 9.183979, 17.380766], [2.775158, 7.286299, 15.324684], [0.309999, 6.811879, 13.603484], [-0.51172, 4.43978, 21.158049], [8.527194, 3.96536, 19.436849], [-2.155159, 6.33746, 17.380766], [-0.51172, 4.43978, 15.324684], [8.527194, 3.96536, 13.603484], [-1.33344, 8.709559, 21.158049], [-3.798598, 8.235139, 19.436849], [2.775159, 0.64442, 17.380766], [-1.33344, 8.709559, 15.324684], [-3.798598, 8.235139, 13.603484]]}, "relaxed": {"symbols": ["S", "Mo", "S", "S", "Mo", "S", "S", "Mo", "S", "S", "Mo", "S", "S", "Mo", "S", "S", "Mo", "S", "S", "Mo", "S", "S", "Mo", "S", "S", "Mo", "S", "S", "Mo", "S", "S", "Mo", "S", "S", "Mo", "S", "S", "Mo", "S", "Te", "Bi", "Te", "Bi", "Te", "Te", "Bi", "Te", "Bi", "Te", "Te", "Bi", "Te", "Bi", "Te", "Te", "Bi", "Te", "Bi", "Te", "Te", "Bi", "Te", "Bi", "Te", "Te", "Bi", "Te", "Bi", "Te", "Te", "Bi", "Te", "Bi", "Te"], "cell": [[11.504073, 0.0, 0.0], [-5.752037, 9.962819, 0.0], [0.0, 0.0, 28.198139]], "positions": [[-1.32644, 7.916192, 7.026592], [-2.655634, 9.197407, 8.569909], [-1.332248, 7.922162, 10.131464], [1.762529, 7.149732, 7.020335], [0.441869, 8.428677, 8.577241], [1.781845, 7.158107, 10.122687], [4.867743, 6.37912, 7.013966], [3.540887, 7.662762, 8.554896], [4.872837, 6.399693, 10.111724], [7.969558, 5.616024, 7.024308], [6.638441, 6.898999, 8.560634], [7.960149, 5.626348, 10.127279], [-0.441063, 4.856834, 7.027645], [-1.769251, 6.130706, 8.581027], [-0.442244, 4.848272, 10.133216], [2.654809, 4.08887, 7.028732], [1.327872, 5.36514, 8.580265], [2.654782, 4.088871, 10.134422], [5.75218, 3.318547, 7.0314], [4.425845, 4.59868, 8.578687], [5.753076, 3.322788, 10.137651], [8.847073, 2.559778, 7.020924], [7.521894, 3.831248, 8.580108], [8.851881, 2.542716, 10.122287], [0.444885, 1.797768, 7.010595], [-0.886172, 3.065221, 8.569997], [0.433647, 1.776158, 10.107364], [3.542741, 1.02449, 7.026554], [2.21054, 2.300262, 8.574299], [3.530105, 1.020423, 10.130266], [6.630252, 0.254559, 7.024507], [5.308903, 1.532531, 8.583251], [6.644581, 0.250918, 10.12684], [3.97681, 9.451197, 7.0], [8.406684, 0.764285, 8.56194], [3.991578, 9.448119, 10.091053], [-4.41695, 8.684029, 7.005372], [-0.000824, 0.000728, 8.542971], [-4.43678, 8.693538, 10.099583], [7.705214, 1.593576, 21.197654], [5.240829, 1.119642, 19.470116], [6.062663, 3.492616, 17.410036], [7.700959, 1.595108, 15.342843], [5.240478, 1.123582, 13.602161], [6.883743, 5.86226, 21.198132], [4.419867, 5.387349, 19.47027], [5.239021, 7.762871, 17.402228], [6.886323, 5.857886, 15.342861], [4.413554, 5.374782, 13.609881], [3.597122, 3.016615, 21.197713], [1.131044, 2.541526, 19.470369], [1.951966, 4.914852, 17.404361], [3.598682, 3.017735, 15.341076], [1.142615, 2.552231, 13.612227], [0.310792, 0.170254, 21.198139], [3.597, 9.657616, 19.468962], [10.172816, 2.066678, 17.402656], [0.31275, 0.172849, 15.346924], [3.586138, 9.664391, 13.627206], [2.774516, 7.28665, 21.197903], [0.310817, 6.811438, 19.470554], [1.134672, 9.183843, 17.404774], [2.770413, 7.282464, 15.343869], [0.304221, 6.810519, 13.602823], [-0.511258, 4.440246, 21.197487], [8.525207, 3.966111, 19.470296], [-2.155141, 6.337519, 17.402026], [-0.511857, 4.442623, 15.33977], [8.525232, 3.969437, 13.604876], [-1.333851, 8.70892, 21.197546], [-3.797865, 8.236753, 19.469511], [2.773423, 0.641136, 17.406436], [-1.331419, 8.709917, 15.340798], [-3.785809, 8.225715, 13.618995]]}}, "run_times": ["HSE06 bands of a free sheet in our DFT code, on 12×12 k-points (5 atoms): 51 s on 16 vCPUs (AMD EPYC).", "HSE06 bands of a free sheet with spin–orbit coupling in our DFT code, on 12×12 k-points (5 atoms): 3,155 s on 16 vCPUs (Intel Xeon).", "r²SCAN bands of a free sheet with spin–orbit coupling in our DFT code, on 24×24 k-points (5 atoms): 75 s on 16 vCPUs (Intel Xeon).", "single point in r²SCAN+rVV10, in our DFT code (74 atoms): 50 s on 16 vCPUs (Intel Xeon).", "single point in r²SCAN+rVV10, in our DFT code, 2 runs (35 to 39 atoms): 27 to 117 s each on 8 vCPUs (AMD EPYC, Intel Xeon)."]}